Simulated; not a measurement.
{"formula": "Ba8Cu8O19", "space_group": "P1", "property": "electric field gradients and quadrupole couplings", "method": {"name": "r²SCAN", "program": "dft", "known_error": "In our tests on 74 crystals, none a known magnet or with a U, 83 quadrupole couplings lay typically 10% from the measured ones, but small ones can be far off, and in four salts with nearly degenerate d orbitals Fe's Mössbauer splittings were mostly 1.6 to 3 times too large."}, "notes": ["The gradients are for atoms at rest. Vzz is the tensor's principal value of largest size. A coupling is the size of eQVzz/h, for the isotope's tabulated quadrupole moment Q (Stone, IAEA, INDC(NDS)-0833, 2021). A site's number counts its element's sites in the structure's order.", "The gradients are those of the magnetic state, whose order, uneven filling of the orbitals or slight distortion can give a site a gradient or an asymmetry that the structure's symmetry forbids. Where it makes a site's atoms differ, the largest is given. An NQR line leaves out the hyperfine field of that order, which would split it.", "The remaining notes are on the crystal's structure and ground state.", "Without a U, r²SCAN can turn an insulating oxide or halide with moments into a metal.", "r²SCAN can give a metal moments that are too large, or that the real one lacks, and can choose the wrong order."], "caution": "The crystal's structure or ground state is in some doubt; see the notes after the results.", "values": {"sites": {"Ba1": {"Vzz_1e21_V_per_m2": -18.1, "asymmetry": 0.62, "isotope": "137Ba", "quadrupole_coupling_size_MHz": 104, "highest_NQR_line_MHz": 55.0}, "Ba2": {"Vzz_1e21_V_per_m2": 16.7, "asymmetry": 0.25, "isotope": "137Ba", "quadrupole_coupling_size_MHz": 95.1, "highest_NQR_line_MHz": 48.1}, "Ba3": {"Vzz_1e21_V_per_m2": 17.3, "asymmetry": 0.22, "isotope": "137Ba", "quadrupole_coupling_size_MHz": 98.7, "highest_NQR_line_MHz": 49.7}, "Ba4": {"Vzz_1e21_V_per_m2": 18.4, "asymmetry": 0.06, "isotope": "137Ba", "quadrupole_coupling_size_MHz": 105, "highest_NQR_line_MHz": 52.6}, "Ba5": {"Vzz_1e21_V_per_m2": 20.3, "asymmetry": 0.29, "isotope": "137Ba", "quadrupole_coupling_size_MHz": 116, "highest_NQR_line_MHz": 58.7}, "Ba6": {"Vzz_1e21_V_per_m2": 15.5, "asymmetry": 0.46, "isotope": "137Ba", "quadrupole_coupling_size_MHz": 88.3, "highest_NQR_line_MHz": 45.7}, "Ba7": {"Vzz_1e21_V_per_m2": 13.1, "asymmetry": 0.65, "isotope": "137Ba", "quadrupole_coupling_size_MHz": 74.5, "highest_NQR_line_MHz": 39.8}, "Ba8": {"Vzz_1e21_V_per_m2": 20.3, "asymmetry": 0.14, "isotope": "137Ba", "quadrupole_coupling_size_MHz": 116, "highest_NQR_line_MHz": 58.2}, "Cu1": {"Vzz_1e21_V_per_m2": -11.3, "asymmetry": 0.1, "Vzz_axis": "at 87° to its shortest bond (to O)", "isotope": "63Cu", "quadrupole_coupling_size_MHz": 60.3, "highest_NQR_line_MHz": 30.2}, "Cu2": {"Vzz_1e21_V_per_m2": -9.37, "asymmetry": 0.18, "Vzz_axis": "at 87° to its shortest bond (to O)", "isotope": "63Cu", "quadrupole_coupling_size_MHz": 49.9, "highest_NQR_line_MHz": 25.1}, "Cu3": {"Vzz_1e21_V_per_m2": -10.7, "asymmetry": 0.09, "Vzz_axis": "at 90° to its shortest bond (to O)", "isotope": "63Cu", "quadrupole_coupling_size_MHz": 57.1, "highest_NQR_line_MHz": 28.6}, "Cu4": {"Vzz_1e21_V_per_m2": -9.95, "asymmetry": 0.26, "Vzz_axis": "at 88° to its shortest bond (to O)", "isotope": "63Cu", "quadrupole_coupling_size_MHz": 52.9, "highest_NQR_line_MHz": 26.8}, "Cu5": {"Vzz_1e21_V_per_m2": -10.8, "asymmetry": 0.18, "Vzz_axis": "at 88° to its shortest bond (to O)", "isotope": "63Cu", "quadrupole_coupling_size_MHz": 57.5, "highest_NQR_line_MHz": 28.9}, "Cu6": {"Vzz_1e21_V_per_m2": -8.54, "asymmetry": 0.44, "Vzz_axis": "at 85° to its shortest bond (to O)", "isotope": "63Cu", "quadrupole_coupling_size_MHz": 45.4, "highest_NQR_line_MHz": 23.5}, "Cu7": {"Vzz_1e21_V_per_m2": -5.84, "asymmetry": 0.35, "Vzz_axis": "at 90° to its shortest bond (to O)", "isotope": "63Cu", "quadrupole_coupling_size_MHz": 31.0, "highest_NQR_line_MHz": 15.8}, "Cu8": {"Vzz_1e21_V_per_m2": -9.93, "asymmetry": 0.14, "Vzz_axis": "at 87° to its shortest bond (to O)", "isotope": "63Cu", "quadrupole_coupling_size_MHz": 52.8, "highest_NQR_line_MHz": 26.5}, "O1": {"Vzz_1e21_V_per_m2": -13.5, "asymmetry": 0.25, "isotope": "17O", "quadrupole_coupling_size_MHz": 8.38, "highest_NQR_line_MHz": 2.48}, "O2": {"Vzz_1e21_V_per_m2": 16.0, "asymmetry": 0.01, "isotope": "17O", "quadrupole_coupling_size_MHz": 9.89, "highest_NQR_line_MHz": 2.97}, "O3": {"Vzz_1e21_V_per_m2": -9.81, "asymmetry": 0.34, "isotope": "17O", "quadrupole_coupling_size_MHz": 6.08, "highest_NQR_line_MHz": 1.78}, "O4": {"Vzz_1e21_V_per_m2": 11.0, "asymmetry": 0.53, "isotope": "17O", "quadrupole_coupling_size_MHz": 6.82, "highest_NQR_line_MHz": 1.95}, "O5": {"Vzz_1e21_V_per_m2": 16.5, "asymmetry": 0.17, "isotope": "17O", "quadrupole_coupling_size_MHz": 10.2, "highest_NQR_line_MHz": 3.04}, "O6": {"Vzz_1e21_V_per_m2": 15.7, "asymmetry": 0.3, "isotope": "17O", "quadrupole_coupling_size_MHz": 9.7, "highest_NQR_line_MHz": 2.86}, "O7": {"Vzz_1e21_V_per_m2": -13.1, "asymmetry": 0.25, "isotope": "17O", "quadrupole_coupling_size_MHz": 8.1, "highest_NQR_line_MHz": 2.4}, "O8": {"Vzz_1e21_V_per_m2": 14.8, "asymmetry": 0.22, "isotope": "17O", "quadrupole_coupling_size_MHz": 9.14, "highest_NQR_line_MHz": 2.72}, "O9": {"Vzz_1e21_V_per_m2": -9.15, "asymmetry": 0.5, "isotope": "17O", "quadrupole_coupling_size_MHz": 5.66, "highest_NQR_line_MHz": 1.63}, "O10": {"Vzz_1e21_V_per_m2": -7.33, "asymmetry": 0.17, "isotope": "17O", "quadrupole_coupling_size_MHz": 4.54, "highest_NQR_line_MHz": 1.35}, "O11": {"Vzz_1e21_V_per_m2": 15.6, "asymmetry": 0.03, "isotope": "17O", "quadrupole_coupling_size_MHz": 9.66, "highest_NQR_line_MHz": 2.9}, "O12": {"Vzz_1e21_V_per_m2": -9.68, "asymmetry": 0.25, "isotope": "17O", "quadrupole_coupling_size_MHz": 5.99, "highest_NQR_line_MHz": 1.78}, "O13": {"Vzz_1e21_V_per_m2": 15.4, "asymmetry": 0.08, "isotope": "17O", "quadrupole_coupling_size_MHz": 9.51, "highest_NQR_line_MHz": 2.85}, "O14": {"Vzz_1e21_V_per_m2": 15.7, "asymmetry": 0.17, "isotope": "17O", "quadrupole_coupling_size_MHz": 9.73, "highest_NQR_line_MHz": 2.9}, "O15": {"Vzz_1e21_V_per_m2": 16.2, "asymmetry": 0.29, "isotope": "17O", "quadrupole_coupling_size_MHz": 10.1, "highest_NQR_line_MHz": 2.97}, "O16": {"Vzz_1e21_V_per_m2": -12.4, "asymmetry": 0.27, "isotope": "17O", "quadrupole_coupling_size_MHz": 7.66, "highest_NQR_line_MHz": 2.26}, "O17": {"Vzz_1e21_V_per_m2": 16.5, "asymmetry": 0.19, "isotope": "17O", "quadrupole_coupling_size_MHz": 10.2, "highest_NQR_line_MHz": 3.05}, "O18": {"Vzz_1e21_V_per_m2": -9.43, "asymmetry": 0.24, "isotope": "17O", "quadrupole_coupling_size_MHz": 5.84, "highest_NQR_line_MHz": 1.73}, "O19": {"Vzz_1e21_V_per_m2": 16.4, "asymmetry": 0.19, "isotope": "17O", "quadrupole_coupling_size_MHz": 10.1, "highest_NQR_line_MHz": 3.02}}}, "structure": {"cell": {"a": 5.677, "b": 9.278, "c": 9.787, "alpha": 91.56, "beta": 90.57, "gamma": 89.69}, "sites": [["Ba", "1a", 0, 0, 0], ["Ba", "1a", 0.0041, 0.7543, 0.6543], ["Ba", "1a", 0.0168, 0.2515, 0.3243], ["Ba", "1a", 0.5024, 0.5012, 0.4992], ["Ba", "1a", 0.5058, 0.7376, 0.1639], ["Ba", "1a", 0.5005, 0.0076, 0.4918], ["Ba", "1a", 0.518, 0.2732, 0.8169], ["Ba", "1a", 1.0043, 0.5013, 0.997], ["Cu", "1a", 0.0056, 0.8852, 0.314], ["Cu", "1a", 0.0203, 0.3952, 0.6521], ["Cu", "1a", 0.0195, 0.1229, 0.6593], ["Cu", "1a", 0.5045, 0.6278, 0.8188], ["Cu", "1a", 0.5234, 0.3821, 0.15], ["Cu", "1a", 0.5118, 0.9048, 0.7955], ["Cu", "1a", 0.5255, 0.1129, 0.1534], ["Cu", "1a", 1.0075, 0.6111, 0.3153], ["O", "1a", 0.2052, 0.753, 0.3941], ["O", "1a", 0.2516, 0.5087, 0.7465], ["O", "1a", 0.2473, 0.2521, 0.5838], ["O", "1a", 0.2488, 0.0206, 0.7641], ["O", "1a", 0.2886, 0.4785, 0.2384], ["O", "1a", 0.2926, 0.0097, 0.225], ["O", "1a", 0.3094, 0.2398, 0.0816], ["O", "1a", 0.4986, 0.5267, 0.9765], ["O", "1a", 0.4949, 0.7504, 0.66], ["O", "1a", 0.6863, 0.7828, 0.9046], ["O", "1a", 0.7539, 0.4949, 0.2463], ["O", "1a", 0.7491, 0.2403, 0.0793], ["O", "1a", 0.75, -0.0015, 0.2412], ["O", "1a", 0.7883, 0.4974, 0.7399], ["O", "1a", 0.7813, 0.0273, 0.7454], ["O", "1a", 0.8011, 0.2533, 0.5877], ["O", "1a", 0.9988, 0.5196, 0.4762], ["O", "1a", 0.9975, 0.7456, 0.1656], ["O", "1a", 0.997, 0.9868, 0.4741]], "relaxed_in": "r²SCAN", "starting_structure": "a calculated one from the Materials Project"}, "ground_state": {"method": "r²SCAN", "program": "dft", "energy_above_hull_meV_per_atom": 39, "magnetic_order": "ferromagnetic", "kind_of_order_is_decided_in_this_method": false}, "notes_on_the_results": {"notes": ["By Löwdin's projections, Cu1's d orbitals hold 9.19 electrons, and dxy + dx²−y² − (dxz + dyz)/2 − dz² is −0.55, with z along the axis of Vzz; Cu3's d orbitals hold 9.20 electrons, and dxy + dx²−y² − (dxz + dyz)/2 − dz² is −0.53, with z along the axis of Vzz; Cu5's d orbitals hold 9.22 electrons, and dxy + dx²−y² − (dxz + dyz)/2 − dz² is −0.53, with z along the axis of Vzz. These counts move charge from anions to cations, so they compare only between sites with like neighbours, and to about 0.03 electron. A positive imbalance makes Vzz more positive, but uneven p orbitals, which aren't counted, often outweigh it.", "At Ba1, Ba2, Ba3, Ba4, Ba5, Ba6, Ba7, Ba8, O1, O2, O3, O4, O5, O6, O7, O8, O9, O10, O11, O12, O13, O14, O15, O16, O17, O18 and O19, a coarser mesh of k-points may change the gradient by up to a quarter, or by 0.04 × 10²¹ V/m² where it is small.", "The remaining notes are on the crystal's structure and ground state.", "The magnetic order is undecided, since the lowest states are too close to rank with confidence."]}, "run_times": {"this_property": ["r²SCAN single point with electric field gradients, 2 runs (35 atoms, spin-polarised): 7.0 min (120 k-points) and 18 min (192 k-points) on 16 vCPUs (AMD EPYC).", "r²SCAN single point (35 atoms, 192 k-points, spin-polarised): 24 min on 16 vCPUs (AMD EPYC).", "Together these used 13 vCPU-hours."]}}